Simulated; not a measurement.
{"formula": "Sc5MgRh4", "space_group": "P4/mmm", "property": "Bader charges", "method": {"name": "r²SCAN, with Bader's analysis of an all-electron density by linearised augmented plane waves (LAPW), on the structure that was relaxed by PAW", "program": "The DFT code, after a first analysis in the DFT code", "known_error": "LAPW is used since a first analysis by PAW showed a very flat density between the atoms. There a small change of the density can create, remove or multiply the electrons outside the atoms, and the DFT code warns that even a small error or strain can change an atom's charge by over 1 e. We give no figure for LAPW's own error, and these values are for one functional, one volume and one k-mesh, and for its default basis. A larger basis can still change or remove a faint maximum."}, "notes": ["Sites are numbered by element in the order of the structure's list, and are given only where an element's atoms differ by 0.05 e or more.", "A Bader charge is not an oxidation state: in a salt it's usually smaller, and in an alloy it also counts how the atoms share the space.", "Our own script averages the atoms' charges, and gives any maximum of the density on a bond between two like atoms of a non-metal or metalloid to those atoms.", "Electrons between the atoms, as in an electride, count as an atom's unless the density has a maximum there."], "values": {"mean_charges_e": {"Sc": 1.49, "Mg": -0.16, "Rh": -1.83}, "charges_of_unlike_sites_e": {"Sc1": 1.58, "Sc2": 1.58, "Sc3": 1.36, "Rh1": -1.61, "Rh2": -2.04}, "mean_basin_volumes_Å3": {"Sc": 11.3, "Mg": 22.2, "Rh": 25.2}}, "structure": {"cell": {"a": 3.222, "c": 17.263}, "sites": [["Sc", "1a", 0, 0, 0], ["Sc", "2g", 0, 0, 0.1857], ["Sc", "2g", 0, 0, 0.3704], ["Mg", "1d", 0.5, 0.5, 0.5], ["Rh", "2h", 0.5, 0.5, 0.0932], ["Rh", "2h", 0.5, 0.5, 0.2816]], "relaxed_in": "r²SCAN", "starting_structure": "a calculated one from the Alexandria database"}, "ground_state": {"method": "r²SCAN", "program": "dft", "energy_above_hull_meV_per_atom": 2, "magnetic_order": "none"}, "notes_on_the_results": {"notes": ["LAPW finds no maxima of the density that belong to no atom, but a small change of the density could create some.", "A run by PAW on the same build, with a cutoff of 700 eV, has no electrons outside the atoms, and the same charges within 0.01 e."]}, "run_times": {"this_property": ["r²SCAN single point with Bader charges (10 atoms, 484 k-points): 28 s on 4 vCPUs (AMD EPYC).", "r²SCAN all-electron LAPW single point with Bader charges (10 atoms, 484 k-points): 2.1 min on 4 vCPUs (Intel Xeon).", "r²SCAN single point with Bader charges (10 atoms, 484 k-points, 700 eV cutoff): 23 s on 4 vCPUs (Intel Xeon).", "Together these used 12 vCPU-minutes."]}}